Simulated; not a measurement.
{"series": "Rh in the voids of amorphous compounds that are half Ta", "what_changes": "the other half", "about": "These values are gathered from the members' own records, and the series may have further members that aren't given here. A pair of members is compared in the methods that have both. The methods disagree on it if two put it in opposite orders, each by more than any stated margin, and it's otherwise too close to tell if one is within that margin. Signs are counted likewise. A percentage is null where the mean size is within the margin. Agreement between methods doesn't show that they're right.", "quantities": [{"quantity": "the mean solution energy of an extra atom that was put into a void, against its element, in eV", "methods_and_checks": ["Plane-wave PAW DFT, on paths that a learned potential proposed, in cells of 100 to 120 atoms that learned potentials quenched. The other methods are single points on them, and PBEsol's and RPBE's are scaled to their own volumes. This missed its check. It rests on three loose measurements of Cu's activation energy, with a mark of 25% on average. The last probably includes the energy of solution, and our mean top over the element is 58% under it. We found no value that we could use for amorphous Ta–N, Ta–Si–N, Ti–Si–N, W–N or a carbide. In 32 scored cases in metallic glasses the same barrier was on average 53% off, and too low in all. So these single hops' barriers and rates shouldn't be taken for those of long-range diffusion. No solution energy was checked. Sites differ, so in nitrides and carbides a case's mean solution energy has a standard error of about 0.24 eV (34% of its typical size), and its mean barrier one of 0.23 eV (18%). In other hosts those are 0.16 eV (26%) and 0.18 eV (16%)."], "members": [{"member": "amorphous TaC", "note": "Its record has doubts on 4 of 6 places.", "r²SCAN": -1.13, "PBEsol": -1.52, "RPBE": -1.06}, {"member": "amorphous Ta₅₀C₂₅N₂₅", "note": "Its record has doubts on 2 of 6 places.", "PBEsol": -0.29, "RPBE": -0.02}, {"member": "amorphous TaN", "note": "Its record has doubts on 1 of 6 places.", "r²SCAN": 0.09, "PBEsol": -0.03, "RPBE": 0.21}, {"member": "amorphous Ta₅₀N₃₂O₁₈", "note": "In 2 of 6 places it took a host atom's site. Its record has doubts on 2 of 6 places.", "r²SCAN": -0.09, "PBEsol": -0.11, "RPBE": 0.13}]}, {"quantity": "the mean barrier of the lowest single hop that was found from where it came to rest, in eV", "methods_and_checks": ["Plane-wave PAW DFT, on paths that a learned potential proposed, in cells of 100 to 120 atoms that learned potentials quenched. The other methods are single points on them, and PBEsol's and RPBE's are scaled to their own volumes. This missed its check. It rests on three loose measurements of Cu's activation energy, with a mark of 25% on average. The last probably includes the energy of solution, and our mean top over the element is 58% under it. We found no value that we could use for amorphous Ta–N, Ta–Si–N, Ti–Si–N, W–N or a carbide. In 32 scored cases in metallic glasses the same barrier was on average 53% off, and too low in all. So these single hops' barriers and rates shouldn't be taken for those of long-range diffusion. No solution energy was checked. Sites differ, so in nitrides and carbides a case's mean solution energy has a standard error of about 0.24 eV (34% of its typical size), and its mean barrier one of 0.23 eV (18%). In other hosts those are 0.16 eV (26%) and 0.18 eV (16%)."], "members": [{"member": "amorphous TaC", "note": "Its record has doubts on 4 of 6 places.", "r²SCAN": 1.92, "PBEsol": 2.07, "RPBE": 1.82}, {"member": "amorphous Ta₅₀C₂₅N₂₅", "note": "Its record has doubts on 2 of 6 places.", "r²SCAN": 1.57, "PBEsol": 1.54, "RPBE": 1.43}, {"member": "amorphous TaN", "note": "Its record has doubts on 1 of 6 places.", "r²SCAN": 1.9, "PBEsol": 1.78, "RPBE": 1.75}, {"member": "amorphous Ta₅₀N₃₂O₁₈", "note": "In 2 of 6 places it took a host atom's site. Its record has doubts on 2 of 6 places.", "r²SCAN": 1.84, "PBEsol": 1.79, "RPBE": 1.73}], "agreement": {"margin": 0.05, "all methods": {"on_each_member's_sign": {"agree": 4, "disagree": 0}, "on_each_pair's_order": {"agree": 4, "disagree": 0, "too_close_to_tell": 2}}, "PBEsol against r²SCAN": {"on_each_member's_sign": {"agree": 4, "disagree": 0}, "on_each_pair's_order": {"agree": 4, "disagree": 0, "too_close_to_tell": 2}, "mean_difference": -0.0125, "mean_absolute_difference_as_percent_of_the_mean_size": 4.8, "mean_absolute_difference_in_changes_between_members_as_percent_of_their_mean_size": 74.8}, "RPBE against r²SCAN": {"on_each_member's_sign": {"agree": 4, "disagree": 0}, "on_each_pair's_order": {"agree": 4, "disagree": 0, "too_close_to_tell": 2}, "mean_difference": -0.125, "mean_absolute_difference_as_percent_of_the_mean_size": 6.9, "mean_absolute_difference_in_changes_between_members_as_percent_of_their_mean_size": 16.2}}}, {"quantity": "the mean energy at that hop's top, against the guest's element, in eV", "methods_and_checks": ["Plane-wave PAW DFT, on paths that a learned potential proposed, in cells of 100 to 120 atoms that learned potentials quenched. The other methods are single points on them, and PBEsol's and RPBE's are scaled to their own volumes. This missed its check. It rests on three loose measurements of Cu's activation energy, with a mark of 25% on average. The last probably includes the energy of solution, and our mean top over the element is 58% under it. We found no value that we could use for amorphous Ta–N, Ta–Si–N, Ti–Si–N, W–N or a carbide. In 32 scored cases in metallic glasses the same barrier was on average 53% off, and too low in all. So these single hops' barriers and rates shouldn't be taken for those of long-range diffusion. No solution energy was checked. Sites differ, so in nitrides and carbides a case's mean solution energy has a standard error of about 0.24 eV (34% of its typical size), and its mean barrier one of 0.23 eV (18%). In other hosts those are 0.16 eV (26%) and 0.18 eV (16%)."], "members": [{"member": "amorphous TaC", "note": "Its record has doubts on 4 of 6 places.", "r²SCAN": 0.79, "PBEsol": 0.55, "RPBE": 0.76}, {"member": "amorphous Ta₅₀C₂₅N₂₅", "note": "Its record has doubts on 2 of 6 places.", "r²SCAN": 1.49, "PBEsol": 1.25, "RPBE": 1.41}, {"member": "amorphous TaN", "note": "Its record has doubts on 1 of 6 places.", "r²SCAN": 1.99, "PBEsol": 1.75, "RPBE": 1.96}, {"member": "amorphous Ta₅₀N₃₂O₁₈", "note": "In 2 of 6 places it took a host atom's site. Its record has doubts on 2 of 6 places.", "r²SCAN": 1.74, "PBEsol": 1.68, "RPBE": 1.87}], "agreement": {"margin": 0.05, "all methods": {"on_each_member's_sign": {"agree": 4, "disagree": 0}, "on_each_pair's_order": {"agree": 6, "disagree": 0}}, "PBEsol against r²SCAN": {"on_each_member's_sign": {"agree": 4, "disagree": 0}, "on_each_pair's_order": {"agree": 6, "disagree": 0}, "mean_difference": -0.195, "mean_absolute_difference_as_percent_of_the_mean_size": 13.0, "mean_absolute_difference_in_changes_between_members_as_percent_of_their_mean_size": 14.0}, "RPBE against r²SCAN": {"on_each_member's_sign": {"agree": 4, "disagree": 0}, "on_each_pair's_order": {"agree": 6, "disagree": 0}, "mean_difference": -0.0025, "mean_absolute_difference_as_percent_of_the_mean_size": 4.5, "mean_absolute_difference_in_changes_between_members_as_percent_of_their_mean_size": 16.4}}}]}